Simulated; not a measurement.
{"formula": "LiFe2OF5", "space_group": "Pc", "property": "relaxed structure and formation energy", "method": {"name": "r²SCAN+U (U = 2.5 eV on Fe)", "program": "dft", "known_error": "On oxides and halides with a U in our tests, it missed measured formation enthalpies by 0.03 eV per atom and volumes by 1% on average. Its competing phases and elements may have used any of our builds. Put on one zero, their energies agreed within 0.13 meV per atom in nine of ten, but about one magnetic run in fifty ended in another state."}, "notes": ["A learned potential took the relaxation's first steps, and DFT finished it. No distortion of lower symmetry was looked for, except any that an order of spins or orbitals brings, so the crystal may be unstable against one.", "The hull is built from a list of measured and predicted phases of these elements, in the same method. Most of those were relaxed by a learned potential and then loosely by DFT, which in a few left the potential's cell as it was.", "The energies of the metals with a U, and of O₂, F₂ and Cl₂, each have a shift that is fitted to measured formation enthalpies.", "In our tests on fluorides of Cr and Co, the method favoured the metal's higher valence by about 0.2 eV per metal atom, which bears on the energy above the hull.", "A label such as Fe1 counts that element's sites, in the structure's order.", "The formation energy is relative to bcc Li, Fe's fitted energy, O₂'s fitted energy and F₂'s fitted energy.", "The relaxed crystal is itself among the listed phases, one from the Materials Project.", "In our tests on five chlorides and bromides, the gap in r²SCAN with a U was up to 1.5 eV too narrow. We have tested no fluoride, whose gap may be several eV too narrow.", "r²SCAN+U can choose the wrong magnetic order, or give one to a crystal that really has none."], "structure": {"cell": {"a": 4.654, "b": 4.655, "c": 10.182, "beta": 116.93}, "sites": [["Li", "2a", 0, 0.2477, 0], ["Fe", "2a", 0.2977, 0.2777, 0.3352], ["Fe", "2a", 0.6854, 0.2596, 0.682], ["O", "2a", 0.0188, 0.445, 0.8285], ["F", "2a", 0.3092, 0.0629, 0.506], ["F", "2a", 0.3612, 0.4528, 0.1714], ["F", "2a", 0.6039, 0.0341, 0.826], ["F", "2a", 0.6872, 0.4417, 0.5035], ["F", "2a", 0.96, 0.0551, 0.1702]], "relaxed_in": "r²SCAN+U (U = 2.5 eV on Fe)", "before_relaxation": {"source": "a calculated one from the Materials Project", "space_group": "Pc", "cell": {"a": 4.748, "b": 4.745, "c": 10.358, "beta": 117.13}, "sites": [["Li", "2a", 0, 0.2493, 0], ["Fe", "2a", 0.3045, 0.2716, 0.3353], ["Fe", "2a", 0.6849, 0.261, 0.6807], ["O", "2a", 0.0224, 0.449, 0.8288], ["F", "2a", 0.3153, 0.0635, 0.5066], ["F", "2a", 0.3656, 0.4494, 0.1726], ["F", "2a", 0.6103, 0.0386, 0.8273], ["F", "2a", 0.6882, 0.4396, 0.5037], ["F", "2a", 0.9656, 0.0509, 0.1714]]}}, "values": {"formation_energy_eV_per_atom": -2.565, "energy_above_hull_meV_per_atom": 29, "band_gap_eV": 3.12, "gap_is_direct": false, "least_direct_gap_eV": 3.19, "density_g_per_cm3": 3.88, "volume_Å3_per_atom": 10.92, "magnetic_order": "ferrimagnetic", "kind_of_order_is_decided_in_this_method": true, "net_moment_μB_per_formula_unit": 0.0, "dimensions_of_bonding": 3, "is_polar": true, "nearest_neighbours_Å": {"Fe–O": 1.81, "Fe–F": 1.97, "Li–O": 2.01}, "neighbours": {"Li": "1 O at 2.01 Å and 5 F at 2.02 to 2.14 Å [LiOF₅ octahedron, angles 80 to 101°]", "Fe1 and Fe2": "1 O at 1.81 Å and 5 F at 1.97 to 2.07 Å [FeOF₅ octahedron, uneven bonds, angles 76 to 101°]", "O": "2 Fe at 1.81 Å (135° apart) and 1 Li at 2.01 Å", "F1 and F4": "2 Fe at 1.99 to 2.07 Å and 1 Li at 2.02 to 2.06 Å", "F2, F3 and F5": "2 Fe at 1.97 to 2.07 Å and 1 Li at 2.03 to 2.14 Å"}, "shortest_distances_of_other_pairs_Å": {"Li–Fe": 2.89, "Fe–Fe": 3.16}, "lowest_mixture_of_other_formulas": [{"formula": "LiFe3O2F6", "space_group": "P2_1/c", "share_of_atoms": 0.667, "formation_energy_eV_per_atom": -2.477, "structure_is_from": "the Materials Project"}, {"formula": "LiFeF4", "space_group": "Pbcn", "share_of_atoms": 0.333, "formation_energy_eV_per_atom": -2.828, "structure_is_from": "our own calculations"}], "energy_above_that_mixture_meV_per_atom": 29}, "notes_on_the_results": {"notes": ["Through its 1 O and 5 F, Li shares edges with 2 Fe, and corners with 8 Fe. Through its 1 O and 5 F, each Fe shares edges with 1 Li and 1 Fe, and corners with 4 Li and 4 Fe (Fe–O/F–Fe 128 to 141°).", "Learned potentials relaxed some other structures of this formula and put them higher, and DFT didn't calculate them. The nearest is in space group C2, and is estimated to lie about 80 meV per atom higher.", "Its opposed Fe moments are equal, as in an antiferromagnet, and it counts as ferrimagnetic only because no symmetry relates their sites.", "Occupations of the d shells' natural orbitals, out of 1 for each spin, with U = 2.5 eV on Fe: Fe1, majority 1.00, 0.99 × 3, 0.98 and minority 0.25, 0.16, 0.15, 0.13, 0.05; Fe2, majority 1.00, 0.99 × 4 and minority 0.25, 0.16, 0.15, 0.13, 0.06.", "The band gap runs from the top of the valence bands at the zone-boundary point k = (0.5, 0, 0) in the spin of the positive moments to the bottom of the conduction bands at Γ in the other. The least direct gap within one spin lies at a point near k = (0.37, 0.39, −0.5). Here k is in the reciprocal axes of the conventional cell."]}, "run_times": {"relaxation_and_ground_state": ["The learned potential PET-OMat, first guess at the structure, which DFT may not use (18 atoms): 14 s on 4 vCPUs (AMD EPYC).", "r²SCAN+U single point, 12 runs (18 atoms): from 5 s (36 k-points, light settings) to 13 s (48 k-points, spin-polarised) on 4 vCPUs (AMD EPYC), summing to 2.0 min.", "r²SCAN+U single point, 14 runs (spin-polarised): from 5 s (36 atoms, 24 k-points, light settings) to 38 s (18 atoms, 196 k-points) on 16 vCPUs, summing to 3.2 min.", "r²SCAN+U relaxation, 3 runs (18 atoms, 48 k-points, spin-polarised): from 11 s (5 steps) to 24 s (6 steps) on 16 vCPUs (Intel Xeon), summing to 58 s.", "r²SCAN+U single point with band energies, 2 runs (18 atoms, 196 k-points, spin-polarised): 25 s (bands at 35 k-points) and 41 s (bands at 103 k-points) on 16 vCPUs (Intel Xeon).", "Together these used 93 vCPU-minutes."]}}